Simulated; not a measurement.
{"formula": "CaMnF5", "space_group": "C2/c", "property": "surface energy and band edges", "of": {"face": "(1 1 -2)", "termination": "F, with F at 0.11 Å and F at 0.61 Å beneath it as cut"}, "method": {"name": "r²SCAN+U (U = 1.7 eV on Mn) on a slab, with HSE06 for the band edges that are marked so", "program": "dft", "known_error": "Magnets with a gap are untested, and on ten faces of other crystals ionisation energies were on average 0.8 eV too low in r²SCAN and 0.4 eV off in HSE06, and up to 1.7 and 1.1 too low. No slab in those tests had a U."}, "notes": ["The slab was started in the crystal's magnetic order, and no other was tried at the face.", "The band edges are the crystal's own, and leave out the face's states in the gap.", "The moments are sizes, for each element's outermost atoms, however deep those lie. Each is within a sphere whose radius is about 0.4 of its atom's shortest bond, so a change in that bond at the face changes the value by that alone.", "The cut breaks 6.6 Ca–F (2.30 to 2.48 Å) and 3.3 Mn–F (2.06 Å) bonds per nm², for the two new faces together.", "In the slab's middle, the orbitals that have a U started from the crystal's own filling. Near its faces they went on from a thinner slab's, which had started from that too. The free atoms were slightly shaken. The outer ions' other fillings weren't searched, and one may lie lower.", "The slab is bare and stoichiometric. A learned potential (PET-OMat) chose its cut and starting positions, from which r²SCAN+U relaxed it, with its middle held. A reconstruction may have been missed.", "The remaining notes are on the crystal's structure and ground state.", "In our tests on five chlorides and bromides, the gap in r²SCAN with a U was up to 1.5 eV too narrow. We have tested no fluoride, whose gap may be several eV too narrow.", "r²SCAN+U can choose the wrong magnetic order, or give one to a crystal that really has none."], "caution": "Some of these results are doubtful; see the notes after them.", "values": {"surface_energy_J_per_m2": 0.39, "ionisation_energy_eV": 7.47, "electron_affinity_eV": 5.42, "ionisation_energy_hse06_eV": 8.58, "electron_affinity_hse06_eV": 4.72, "gap_at_face_eV": 1.74, "filled_surface_states_above_valence_top_eV": 0.31, "tensile_surface_stress_averaged_over_directions_N_per_m": 0.7, "outer_atoms_move_out_from_slab_middle_A": {"F": -0.04}, "moment_within_spheres_of_topmost_atoms_μB": {"Mn": 3.24}, "their_moment_within_spheres_in_the_crystal_μB": {"Mn": 3.25}}, "structure": {"cell": {"a": 9.008, "b": 6.377, "c": 7.875, "beta": 116.19}, "sites": [["Ca", "4e", 0, 0.4552, 0.25], ["Mn", "4a", 0, 0, 0], ["F", "4e", 0, 0.0947, 0.25], ["F", "8f", 0.0106, 0.2971, 0.9681], ["F", "8f", 0.2253, 0.0166, 0.6168]], "relaxed_in": "r²SCAN+U (U = 1.7 eV on Mn)", "starting_structure": "a calculated one from the Materials Project", "slab": {"atoms": 84, "thickness_A": 20.1, "surface_cell": {"a": 5.52, "b": 11.01, "gamma": 85.7}}}, "ground_state": {"method": "r²SCAN+U", "program": "dft", "energy_above_hull_meV_per_atom": 0, "magnetic_order": "antiferromagnetic"}, "notes_on_the_results": {"notes": ["In HSE06 the crystal and the slab may have their open shells in different states, so its band edges are less sure."]}, "run_times": {"this_property": ["The learned potential PET-OMat, first guess at the structure, which DFT may not use (14 atoms): 13 s on 4 vCPUs (AMD EPYC).", "The learned potential PET-OMat, screening and relaxations of candidate slabs, 4 runs: from 2.0 min (at most 96 atoms, 1 face) to 12 min (at most 96 atoms, 15 faces) on 16 vCPUs (AMD EPYC), summing to 21 min.", "r²SCAN+U relaxation in a fixed cell, 8 runs (spin-polarised): from 25 s (14 atoms, 64 k-points, 5 steps) to 3.0 min (126 atoms, 3 k-points, cell with vacuum, 6 steps) on 16 vCPUs, summing to 12 min.", "r²SCAN+U single point, 10 runs (spin-polarised): from 10 s (14 atoms, 64 k-points) to 4.0 min (126 atoms, 8 k-points, cell with vacuum) on 16 vCPUs (AMD EPYC), summing to 11 min.", "r²SCAN+U single point with band energies, 2 runs (8 k-points, spin-polarised, cell with vacuum): 4.7 min (84 atoms, bands at 22 k-points) and 11 min (126 atoms, bands at 17 k-points) on 16 vCPUs (AMD EPYC).", "r²SCAN+U single point with band energies (14 atoms, 45 k-points, bands at 1 k-point, spin-polarised): 17 s on 4 vCPUs (AMD EPYC).", "HSE06 single point with band energies (14 atoms, 45 k-points, bands at 4 k-points, spin-polarised): 57 s on 16 vCPUs (AMD EPYC).", "HSE06 single point (56 atoms, 6 k-points, spin-polarised, cell with vacuum): 82 min on 16 vCPUs (AMD EPYC).", "HSE06 single point (84 atoms, 2 k-points, spin-polarised, cell with vacuum): 39 min on 32 vCPUs (AMD EPYC).", "Together these used 59 vCPU-hours.", "These runs were for 3 cuts of its faces together."]}}